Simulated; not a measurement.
{"material": "A free film of anatase (I4₁/amd) TiO2 with (101) faces, 4 layers of cations thick, at +2% biaxial strain, bare", "series": ["A free film of anatase (I4₁/amd) TiO2 with (101) faces, 4 layers of cations thick, bare. What changes is the strain."], "method": "Plane-wave PAW DFT in VASP 6.6.1, with static nuclei and a 600 eV cutoff, on a neutral periodic film of Ti8O16 with 14 Å of vacuum and a dipole correction. It was cut from the crystal's r²SCAN+rVV10 structure (indexed on a cell of 3.775, 3.775 and 9.530 Å at 90.0°, 90.0° and 90.0°), with a face of 3.850 × 5.571 Å at 69.8°. Energies are on a 2×3 k-mesh that is shifted off Γ. Levels are on a 4×2 one with Γ, which can miss a band's edge, and so are HSE06's energies, as differences from r²SCAN+rVV10's. One-shot HSE06 is HSE06's energy and levels on r²SCAN+rVV10's orbitals, without self-consistency. There is no vibrational energy, substrate or electrode. The learned potential PET-MAD, with an electrostatic term of ours, relaxed 262 arrangements of a face on 2 cuts of the crystal, with the inside held, and then 15 whole films. With its steps, r²SCAN+rVV10 relaxed 1 structure. No larger cell was searched, and no other phase unless the film fell into it. Every atom was free, with no symmetry. The other functionals' values are single points on that structure and on its crystal's. By our own marks, a film keeps its phase if at most a twentieth of its middle layers' bonds break, as few are new, and as vectors they lie within 0.35 Å of the crystal's on average. A bond that moves by over 1.2 Å counts as broken.", "known_errors": ["r²SCAN+rVV10's bare surface energies, as means over Wulff shapes, against 17 measured on oxides, nearly all by calorimetry on powders: 28% off on average (our mark is 25%), and 7 are too large in size; the changes between them are 79% off (mark 50%), and 37 of 49 go the right way. This missed our marks. The measurements disagree too: monoclinic ZrO2 has 3.45 J/m² by its heat of solution (Radha et al., 2009), and 1.93 by that of adsorbing water (Drazin and Castro, 2015).", "r²SCAN+rVV10's shifts of the outer atoms, against 18 from diffraction on TiO2, Al2O3, MgO and ZnO: 64% off on average (our mark is 40%), and 12 are too large in size; 16 of 18 have the right sign. This missed our marks.", "The crystals' ionisation energies in HSE06, one-shot or self-consistent, against 9 from photoemission on oxides and GaN: 7% off on average (our mark is 10%), and 3 are too large in size; the changes between them are 71% off (mark 50%), and 24 of 27 go the right way. This missed our marks.", "A search with twice the effort, from another seed, found a lower form, by over 0.02 J/m², in 0 of 40 bare films that keep their phase. The largest gain was 0.00 J/m², or 0% of their mean surface energy.", "The records give the forms so found, but a film with no such start may have missed as much.", "In PBEsol, Quantum ESPRESSO's energies for each area differ from VASP's by 1.1% on average, in 82 of our bare films.", "On average over the 83 of our bare TiO2 films that had both, one-shot HSE06 differs from self-consistent HSE06 by 1.2% in the energy for each area, -0.04 eV (-0.4%) in the ionisation energy and +0.40 eV (+10.1%) in the gap.", "All these functionals put the anatase, brookite and α-PbO₂-type crystals under rutile, but calorimetry has the first two 27 and 7 meV per cation over it (Ranade et al., 2002), so comparisons of TiO2's phases are biased against rutile."], "thickness_at_the_crystal's_density_nm": 1.38, "r²SCAN+rVV10_phase": "Of the 30 bonds that its middle has as cut, it has broken 0, and it has made 0 new. As vectors they lie 0.13 Å from the crystal's. The coordination there is 5.9. So it keeps its phase.", "energies": {"about": "The film's energy over that of its crystal under the same strain, for the area of its two faces, so it's their mean.", "surface_energy_J_per_m2": {"r²SCAN+rVV10": 0.88, "r²SCAN": 0.708, "PBEsol": 0.631, "LDA": 0.833, "one-shot HSE06": 0.628, "HSE06": 0.638, "spread_as_percent_of_the_main_value": 29}, "the_compound's_usual_phase": "rutile (P4₂/mnm)", "the_film's_energy_over_that_phase's_crystal_meV_per_cation": {"r²SCAN+rVV10": 297.2, "r²SCAN": 198.8, "PBEsol": 158.1, "LDA": 270.4, "one-shot HSE06": 134.1, "HSE06": 135.5}, "its_own_crystal's_part_of_that_meV_per_cation": {"r²SCAN+rVV10": 20.8, "r²SCAN": -23.5, "PBEsol": -39.9, "LDA": 8.8, "one-shot HSE06": -63.1, "HSE06": -65.0}}, "r²SCAN+rVV10_stress": {"about": "The film's stress beyond its crystal's, as the mean of its two faces. It's positive where a face would shrink, and x is along the cell's first axis.", "surface_stress_N_per_m": {"xx": 2.75, "yy": 1.7, "xy": 0.0}, "the_crystal's_own_GPa": {"xx": 6.93, "yy": 4.43, "xy": 0.0}}, "levels_eV": {"the_top's_vacuum_over_the_bottom's": {"r²SCAN+rVV10": 0.0, "r²SCAN": 0.0, "PBEsol": 0.0, "LDA": 0.0, "HSE06": 0.0}, "about_the_edges": "Against the vacuum beside each face. The film's own edges are its last filled and first empty levels, wherever in the film they lie. The crystal's edges are those of the bulk, placed by the mean potential at the middle layers' cations, so they leave out surface states and confinement.", "the_film's_own_edges": {"r²SCAN+rVV10": {"top": {"ionisation_energy": 7.75, "electron_affinity": 5.07}, "bottom": {"ionisation_energy": 7.75, "electron_affinity": 5.07}, "gap": 2.68}, "one-shot HSE06": {"top": {"ionisation_energy": 8.44, "electron_affinity": 4.24}, "bottom": {"ionisation_energy": 8.44, "electron_affinity": 4.24}, "gap": 4.21}, "HSE06": {"top": {"ionisation_energy": 8.48, "electron_affinity": 4.66}, "bottom": {"ionisation_energy": 8.48, "electron_affinity": 4.67}, "gap": 3.81}}, "the_crystal's_edges": {"r²SCAN+rVV10": {"top": {"ionisation_energy": 7.83, "electron_affinity": 5.25}, "bottom": {"ionisation_energy": 7.83, "electron_affinity": 5.25}, "gap": 2.59}, "one-shot HSE06": {"top": {"ionisation_energy": 8.52, "electron_affinity": 4.42}, "bottom": {"ionisation_energy": 8.52, "electron_affinity": 4.42}, "gap": 4.1}, "HSE06": {"top": {"ionisation_energy": 8.57, "electron_affinity": 4.86}, "bottom": {"ionisation_energy": 8.57, "electron_affinity": 4.86}, "gap": 3.71}}}, "r²SCAN+rVV10_structure": {"about": "Coordinations are Hoppe's effective ones, with their weighted bond lengths. An anion's charge is Bader's, with its hydrogens'. A face's anions are those down to 1.2 Å under its outer layer of cations.", "space_group_within_0.05_A": "C2/m", "its_cut_leaves_two_like_faces": true, "the_crystal": {"coordination": 5.9, "bond_A": 1.955, "bader_charge_e": 2.36, "anions": ["4 O on 3 cations at 1.96 Å, -1.18 e"]}, "layers_of_cations_from_the_top": {"coordination": [5.0, 5.9, 5.9, 5.0], "bond_A": [1.932, 1.956, 1.956, 1.932], "bader_charge_e": [2.31, 2.36, 2.36, 2.31]}, "spacings_between_them_A": [3.461, 3.433, 3.461], "their_changes_from_the_crystal's_percent": [0.4, -0.4, 0.4], "each_face's_anions_and_any_foreign_ones_inside": {"top": ["1 O on 2 cations at 1.84 Å, -1.03 e", "2 O on 3 cations at 1.99 Å, -1.22 e"], "bottom": ["1 O on 2 cations at 1.84 Å, -1.03 e", "2 O on 3 cations at 1.99 Å, -1.22 e"]}, "cell_A": [[3.85, 0.0, 0.0], [1.925, 5.228, 0.0], [0.0, 0.0, 26.6]], "fractional_positions": {"O": "0.0878 0.8177 0.7371; 0.7887 0.4158 0.7099; 0.4313 0.1306 0.6878; 0.1456 0.7021 0.6480; 0.9303 0.1326 0.6097; 0.6393 0.7149 0.5729; 0.2836 0.4262 0.5558; 0.9932 0.0070 0.5203; 0.7835 0.4264 0.4797; 0.4933 0.0072 0.4442; 0.1376 0.7186 0.4271; 0.8465 0.3008 0.3903; 0.6314 0.7313 0.3520; 0.3457 0.3027 0.3122; 0.9883 0.0176 0.2901; 0.6892 0.6156 0.2629", "Ti": "0.2398 0.5136 0.7034; 0.9681 0.0573 0.6859; 0.1016 0.7905 0.5756; 0.8207 0.3516 0.5535; 0.9561 0.0818 0.4465; 0.6754 0.6429 0.4244; 0.8092 0.3760 0.3141; 0.5372 0.9197 0.2966"}}, "run_times": ["a crystal's r²SCAN+rVV10 relaxation in VASP, with steps from PET-MAD, 3 runs (6 atoms): 218 to 520 s each on 8 vCPUs (AMD EPYC, Intel Xeon).", "a search of the faces with the learned potential PET-MAD, 3 runs (24 atoms): 125 to 140 s each on 16 vCPUs (AMD EPYC, Intel Xeon).", "a film's r²SCAN+rVV10 relaxation in VASP, with steps from PET-MAD (24 atoms): 679 s on 16 vCPUs (Intel Xeon).", "relaxations with the learned potential PET-MAD (24 atoms): 30 s on 8 vCPUs (Intel Xeon).", "a film's single points in VASP, in r²SCAN+rVV10, r²SCAN, PBEsol and the LDA, with Bader's charges by critic2 (24 atoms): 580 s on 16 vCPUs (AMD EPYC).", "a film's one-shot HSE06 single point in VASP, after one in r²SCAN+rVV10 (24 atoms): 290 s on 16 vCPUs (AMD EPYC).", "a film's HSE06 single point in VASP, after one in r²SCAN+rVV10 (24 atoms): 4,931 s on 16 vCPUs (AMD EPYC).", "a crystal's single points in VASP, in r²SCAN+rVV10, r²SCAN, PBEsol and the LDA, with Bader's charges by critic2, 4 runs (6 atoms): 102 to 302 s each on 8 vCPUs (AMD EPYC, Intel Xeon).", "a crystal's one-shot HSE06 single point in VASP, after one in r²SCAN+rVV10, 4 runs (6 atoms): 72 to 351 s each on 8 vCPUs (AMD EPYC, Intel Xeon).", "a crystal's HSE06 single point in VASP, after one in r²SCAN+rVV10, 3 runs (6 atoms): 1,172 to 1,405 s each on 16 vCPUs (AMD EPYC).", "a crystal's HSE06 single point in VASP, after one in r²SCAN+rVV10 (6 atoms): 2,179 s on 32 vCPUs (AMD EPYC).", "a crystal's r²SCAN+rVV10 relaxation in VASP, with steps from PET-MAD, 2 runs (12 to 24 atoms): 394 to 976 s each on 16 vCPUs (AMD EPYC, Intel Xeon)."]}